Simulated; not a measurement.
{"formula": "K3NaZn2F8", "space_group": "P-3m1", "property": "effective masses", "method": {"name": "r²SCAN without spin–orbit coupling or phonons, as the bare bands' conductivity masses, averaged over each edge's carriers at 300 K", "program": "The DFT code and BoltzTraP2 26.3.1", "known_error": "We have no test on bands as narrow as its holes', whose masses depend strongly on the functional, and whose real carriers often hop as small polarons, while in our tests the electrons' masses of 12 semiconductors were 8% off HSE06's."}, "notes": ["A carrier's mass is the harmonic mean over directions.", "The distance to the next band is the least at one k-point, among the states within 0.1 eV of the edge.", "Values are capped at 50 mₑ. A heavier mass is only rough, and the interpolation's noise can make it far too light.", "The remaining notes are on the crystal's structure and ground state.", "The gap of a halide in r²SCAN is typically 25 to 35% too narrow, by our tests."], "structure": {"cell": {"a": 5.879, "c": 7.525}, "sites": [["K", "1a", 0, 0, 0], ["K", "2d", "1/3", "2/3", 0.377], ["Na", "1b", 0, 0, 0.5], ["Zn", "2d", "1/3", "2/3", 0.8054], ["F", "2d", "1/3", "2/3", 0.0501], ["F", "6i", 0.1684, 0.8316, 0.6862]], "relaxed_in": "r²SCAN", "starting_structure": "a calculated one from the Alexandria database"}, "values": {"electron_mass_mₑ": 0.64, "electron_masses_by_direction_mₑ": {"in the ab plane": 0.63, "along c": 0.66}, "electron_density_of_states_mass_mₑ": 0.63, "effective_density_of_conduction_states_at_300_K_per_cm3": 1.3e+19, "conduction_bottom_at": "Γ", "distance_to_the_next_conduction_band_eV": 2.37, "hole_mass_mₑ": 13, "hole_masses_by_direction_mₑ": {"in the ab plane": 8.8, "along c": "over 50"}, "hole_density_of_states_mass_mₑ": 23, "effective_density_of_valence_states_at_300_K_per_cm3": 2.7e+21, "valence_top_at": "A", "distance_to_the_next_valence_band_eV": 0.0}, "ground_state": {"method": "r²SCAN", "program": "dft", "energy_above_hull_meV_per_atom": 87, "magnetic_order": "none"}, "notes_on_the_results": {"notes": ["The valence band comes within 0.02 eV of its top at Γ too.", "Holes, whose edge lies at A: 8.82 mₑ in the ab plane and 190 along c, with a harmonic mean of 12.9. Their band comes within 0.02 eV of that edge at Γ, where the gap counts as direct. Their density-of-states mass, with all bands and valleys, is 22.7 mₑ. Two bands meet at the edge, to within 5 meV."]}, "run_times": {"this_property": ["r²SCAN single point with band energies, 2 runs (14 atoms, 48 k-points): 7 s (bands at 1 k-point) and 13 s (bands at 38 k-points) on 4 vCPUs (Intel Xeon).", "r²SCAN single point with band energies, 4 runs (14 atoms, 48 k-points): from 7 s (bands at 178 k-points) to 16 s (bands at 320 k-points) on 16 vCPUs (Intel Xeon), summing to 46 s.", "BoltzTraP2, band interpolation and Boltzmann transport (14 atoms, 7 bands, 298 irreducible k-points): 4 s on 4 vCPUs (AMD EPYC).", "Together these used 14 vCPU-minutes."]}}